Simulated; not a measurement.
{"formula": "Cs3Sc2PuS6", "space_group": "C2/m", "property": "refractive index and optical absorption", "method": {"name": "r²SCAN+rVV10 by independent particles, moved to HSE06's gap, without excitons, local fields, phonons or spin–orbit coupling", "program": "dft", "known_error": "We have no test on magnets, and in our tests on 54 other crystals with direct gaps over 1.2 eV, it missed the refractive index measured below the gap by 3% on average."}, "notes": ["Spin–orbit coupling, which is left out, splits a partly filled f shell, and may change the gap and this spectrum markedly.", "The onsets share the error of HSE06's gap. We have no test on such magnets, and in our tests on four magnetic dioxides of actinides HSE06 missed the measured gap by 0.3 eV on average.", "The remaining notes are on the crystal's structure and ground state.", "A partly filled 5f shell has several states in r²SCAN, and a calculation can end in one that is up to 0.1 eV per atom above the lowest, with another gap and another ranking of the magnetic orders.", "r²SCAN puts the filled 5f levels of plutonium too high and the empty ones too low, so the real gap may be much wider than r²SCAN's.", "With spin–orbit coupling a gap in r²SCAN+rVV10 is usually too narrow, so it needn't be nearer the real one than the gap without.", "r²SCAN+rVV10 can choose the wrong magnetic order, or give one to a crystal that really has none."], "caution": "Some of these results are doubtful; see the notes after them.", "values": {"refractive_index_at_long_wavelengths": 2.23, "electronic_permittivity": 4.96, "refractive_index_at_589_nm": 2.36, "refractive_index_at_589_nm_by_polarisation": {"nearly perpendicular to the ab plane": 2.23, "at 37° from b": 2.42, "at 36° from a": 2.42}, "birefringence_at_long_wavelengths": 0.127, "birefringence_at_589_nm": 0.192, "abbe_number": null, "onset_of_direct_absorption_at_1_per_μm_eV": 2.48, "onset_above_band_gap_eV": 0.25, "onset_of_direct_absorption_at_10_per_μm_eV": 3.51, "direct_absorption_at_589_nm_per_μm": 0, "efficiency_of_an_ideal_solar_cell_0.5_μm_thick_by_direct_absorption_percent": 12.6}, "structure": {"cell": {"a": 6.863, "b": 11.886, "c": 8.275, "beta": 106.03}, "sites": [["Cs", "2a", 0, 0, 0], ["Cs", "4g", 0, 0.3356, 0], ["Sc", "4h", 0, 0.1668, 0.5], ["Pu", "2d", 0, 0.5, 0.5], ["S", "4i", 0.208, 0, 0.6763], ["S", "8j", 0.2348, 0.3246, 0.6777]], "relaxed_in": "r²SCAN+rVV10", "starting_structure": "a calculated one from the Alexandria database"}, "ground_state": {"method": "r²SCAN+rVV10", "program": "dft", "energy_above_hull_meV_per_atom": 12, "magnetic_order": "antiferromagnetic", "kind_of_order_is_decided_in_this_method": false}, "notes_on_the_results": {"notes": ["Every transition is moved up by 1.42 eV, which makes the least direct gap 2.28 eV, as in HSE06. The band gap in HSE06 is 2.23 eV, and without phonons nothing is absorbed between the two.", "The transition across r²SCAN+rVV10's least direct gap is weak: its Kane energy 2|p|²/m is 0.02 eV, as a mean over polarisations. The first transition at that point whose mean Kane energy is 1 eV or more lies 2.01 eV higher.", "Some polarisation reaches 1 per μm at 2.35 eV, and at 2.63 eV all of them do, a spread of 0.28 eV. The first polarisation lies at 37° from b and the last at 30° from c, 85° apart. In between, the strongest absorption falls back to 0.81 per μm, at 2.42 eV.", "Up to 9 eV, the mean ε₂, smoothed by 0.1 eV, has peaks of 1.3 at 3.5 eV, 5.7 at 5.0 eV and 5.8 at 6.8 eV.", "The mean index rises by 0.1445 from 656 to 486 nm, for an Abbe number of 9.4, which doesn't count, since the crystal absorbs at or near those wavelengths.", "Sunlight (AM1.5G) offers 10.1 mA/cm² above the band gap of 2.23 eV, of which a film 500 nm thick on a mirror, with no reflection at its front, absorbs 7.1. With only the radiative loss of a perfect absorber with that gap, a film's efficiency would be 12.6%. That is as uncertain as the absorption near the edge.", "The shift exceeds the gap that it corrects, so the strength of the absorption near the edge is uncertain. Where that absorption is strong, the index is uncertain too, even at long wavelengths. In a magnet one shift for all transitions is crude, and those within an ion's own shell, which colour many such crystals, are missing. Its magnetic order, with its orbitals, has less symmetry than the given structure, and so adds to any difference between polarisations. Domains, or warmth, would average that part out. With Pu, spin–orbit coupling could lower the edge by anything from almost nothing to about 1.2 eV, and no value from this spectrum is corrected for that. If p, d or f levels of Pu form a band edge, spin–orbit coupling mixes them, which can brighten a weak or forbidden transition, though not one that parity forbids, and can shrink the spread between polarisations. r²SCAN+rVV10 misplaces the f levels of Pu, so the transitions from or to them are unreliable.", "The remaining notes are on the crystal's structure and ground state.", "The ground state's moments on plutonium are the spins alone, without the orbital moments that spin–orbit coupling brings. The real moments on plutonium, and their order, may be quite different, or they may vanish.", "The magnetic order is undecided, since the lowest states are too close to rank with confidence.", "The gap depends on the order: in r²SCAN+rVV10 and on the same k-points, another state, with a net moment of 5.0 μB per formula unit, has a gap that is 0.08 eV narrower.", "In its magnetic order, a distortion strains the crystal by up to 0.2%, which is averaged out in the structure that is given."]}, "run_times": {"this_property": ["HSE06 single point with band energies, 2 runs (24 atoms, 18 k-points, bands at 6 k-points, spin-polarised): 34 to 47 min each on 32 vCPUs (Intel Xeon).", "PBEsol+U single point, 2 runs (24 atoms, 6 k-points, spin-polarised): 26 to 78 s each on 4 vCPUs (Intel Xeon).", "PBEsol+U search for the lowest filling of the orbitals (24 atoms, 6 k-points, spin-polarised, light settings): 3.9 min on 4 vCPUs (AMD EPYC).", "r²SCAN+rVV10 single point with independent-particle optics, 2 runs (24 atoms, 72 k-points, spin-polarised): 20 min (1 k-point for the optics, 81 empty bands) and 1.9 h (160 empty bands, k·p interpolation between the k-points) on 16 vCPUs (Intel Xeon).", "Together these used 80 vCPU-hours."]}}